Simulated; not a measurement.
{"formula": "K2PoCl6", "space_group": "P2_1/c", "property": "electric field gradients and quadrupole couplings", "method": {"name": "r²SCAN+rVV10", "program": "dft", "known_error": "In our tests on 74 crystals, 83 quadrupole couplings of various elements lay typically 10% from the measured ones, and within 25% four times in five, though small ones can be far off."}, "notes": ["The gradients are for atoms at rest. Vzz is the tensor's principal value of largest size. A coupling is the size of eQVzz/h, for the isotope's tabulated quadrupole moment Q (Stone, IAEA, INDC(NDS)-0833, 2021). A site's number counts its element's sites in the structure's order.", "Spin–orbit coupling is left out, which can move the gradients at and beside Po. In our tests it moved some heavy elements' by next to nothing, and Bi's in Bi₂Se₃ by over half.", "We haven't compared a gradient at Po with measurement, so the known error doesn't cover it.", "The remaining notes are on the crystal's structure and ground state.", "Nearly all the compounds of Po from which the hull is built are copies of like elements' compounds, so a missing competing phase is likelier than usual.", "Without spin–orbit coupling, the gap in r²SCAN+rVV10 of a compound of Pb, Bi or Po can be far wider than the real one, as it is in PbTe and Bi₂Te₃.", "With spin–orbit coupling a gap in r²SCAN+rVV10 is usually too narrow, so it needn't be nearer the real one than the gap without."], "structure": {"cell": {"a": 7.023, "b": 7.549, "c": 12.078, "beta": 124.26}, "sites": [["K", "4e", 0.2751, 0.0789, 0.7495], ["Po", "2a", 0, 0, 0], ["Cl", "4e", 0.1679, 0.0156, 0.2546], ["Cl", "4e", 0.2284, 0.707, 0.0401], ["Cl", "4e", 0.3487, 0.1884, 0.0441]], "relaxed_in": "r²SCAN+rVV10", "starting_structure": "a guess, made by putting other elements into another crystal's structure, with its cell estimated from like compounds, by learned potentials and a fit to DFT's volumes"}, "values": {"sites": {"K": {"Vzz_1e21_V_per_m2": -0.52, "asymmetry": 0.63, "isotope": "39K", "quadrupole_coupling_size_MHz": 0.758, "highest_NQR_line_MHz": 0.404}, "Po": {"Vzz_1e21_V_per_m2": -3.99, "asymmetry": 0.21}, "Cl1": {"Vzz_1e21_V_per_m2": 14.0, "asymmetry": 0.08, "Vzz_axis": "towards a neighbouring Po", "isotope": "35Cl", "quadrupole_coupling_size_MHz": 27.7, "highest_NQR_line_MHz": 13.9}, "Cl2": {"Vzz_1e21_V_per_m2": 14.2, "asymmetry": 0.14, "Vzz_axis": "towards a neighbouring Po", "isotope": "35Cl", "quadrupole_coupling_size_MHz": 28.1, "highest_NQR_line_MHz": 14.1}, "Cl3": {"Vzz_1e21_V_per_m2": 13.9, "asymmetry": 0.09, "Vzz_axis": "towards a neighbouring Po", "isotope": "35Cl", "quadrupole_coupling_size_MHz": 27.4, "highest_NQR_line_MHz": 13.7}}}, "ground_state": {"method": "r²SCAN+rVV10", "program": "dft", "energy_above_hull_meV_per_atom": 0, "magnetic_order": "none"}, "notes_on_the_results": {"notes": ["By Löwdin's projections, Cl1's p orbital along the axis of Vzz holds 1.65 electrons, and the two across it 1.94 each on average; Cl2's p orbital along the axis of Vzz holds 1.65 electrons, and the two across it 1.94 each on average; Cl3's p orbital along the axis of Vzz holds 1.65 electrons, and the two across it 1.94 each on average. These counts move charge from anions to cations, so they compare only between sites with like neighbours, and to about 0.03 electron. In our tests such counts followed large changes of a gradient, but not always those of about 10%."]}, "run_times": {"this_property": ["r²SCAN+rVV10 single point with electric field gradients (18 atoms, 72 k-points): 18 s on 16 vCPUs (Intel Xeon).", "r²SCAN+rVV10 single point (18 atoms, 72 k-points): 30 s on 16 vCPUs (Intel Xeon).", "Together these used 13 vCPU-minutes."]}}